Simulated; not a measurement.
{"material": "amorphous SiO₂/largely crystalline HfO₂ with an oxide layer of 50% Al and 50% Ca", "family": "dipole layers between amorphous silica and largely crystalline hafnia", "design": {"dopant": "Ca", "codopant": "Al", "share": 50}, "added_cations_1e14_per_cm2": {"Al": 3.63, "Ca": 3.63}, "method": "Learned potentials made this structure. NEP89 quenched the two films, and PET-MAD relaxed them, and then, with every mass set to 25 u, melted the middle of the stack at 5000 K, held it at 3200 K for 4.5 ps, cooled it to 1400 K in 9 ps and then to 100 K, and relaxed it. r²SCAN at 500 eV (PAW, Γ point, dipole correction) then relaxed it for up to 12 steps, towards 0.12 eV/Å. Atoms tagged 0 stayed where the potentials put them, and those tagged 2 moved as one body. The undoped stacks' and crystalline oxides' values were calculated beforehand in the DFT code, with the same PAW files. A threshold shift is the vacuum step of a blank, which is the same stack with a layer of HfO₂, less this stack's.", "check_against_measurements": "This method missed its check: for six elements, differences between mean shifts were 0.32 V off, where 0.25 was allowed and predicting no change gives 0.44. That supports a large change's direction, and not its size. The other quantities are unchecked. Measured with Al alone, in other stacks: +40 mV for each 10¹⁴/cm² (Suarez-Segovia et al., IEEE Electron Device Letters), and +0.12 V for 0.56 nm of its oxide (Zheng et al., IEEE Transactions on Electron Devices, 2022). No measured shift was compared for Ca.", "limits": "There is no silicon channel, gate metal or fixed charge, and the layer was put at the interface by hand. The potentials have no explicit long-range electrostatics. PET-MAD's energies favour large dipoles more than r²SCAN's do, so it probably exaggerates differences between layers. The slab's free faces can set its gap. The melt's height is fixed by an assumed volume for each oxide, which the added thickness mostly repeats.", "note": "This is one small glass. Its step scatters from glass to glass by 0.6 to 1.2 V, depending on the layer, so only the mean of many is a prediction. A state's shares are as the DFT code divides it among the atoms, and another division would give other shares.", "zero_of_the_shifts": "The blank only adds HfO₂ to HfO₂, which should shift nothing, yet its vacuum step lies 0.26 ± 0.05 V from that of the stack with no layer, for an unknown cause. So the zero of these shifts is unsure by about that much, and those from the blank were mostly more negative than the measured ones.", "threshold_shift_of_all_cells_V": {"mean": -0.407, "standard_error": 0.08, "cells": 128, "mean_from_the_stack_with_no_layer": -0.143}, "r2SCAN": {"vacuum_step_hafnia_less_silica_eV": -1.382, "slab_gap_eV": 3.593, "highest_filled_state_shares": {"Si": 0.04, "O": 0.94, "Hf": 0.0, "Ca": 0.02, "Al": 0.0}, "lowest_empty_state_shares": {"Si": 0.0, "O": 0.44, "Hf": 0.55, "Ca": 0.01, "Al": 0.0}, "threshold_shift_V": -0.397, "largest_force_left_eV_per_angstrom": 0.067, "dopants": {"Al": {"effective_coordination_number": 4.3, "oxygen_bond_angstrom": 1.79, "share_of_its_oxygens_on_Si": 0.35, "share_of_its_oxygens_on_Hf": 0.65}, "Ca": {"effective_coordination_number": 4.9, "oxygen_bond_angstrom": 2.333, "share_of_its_oxygens_on_Si": 0.35, "share_of_its_oxygens_on_Hf": 0.65}}, "Si_O_Si_bridges": 43, "oxygens_on_one_Si": 10, "O_O_bonds": 0}, "structure_from_the_learned_potentials": {"cell_angstrom": [10.5, 10.5, 28.0], "elements": "Si O O Si O O O O O O O O O O Si O O O O Si O Si O Si O O O Si O O Si O Si Si O O O O O Si O O Si Si Si Si Si O O O O O O Si Si O O O Si Si Si Si O O O O O O Si Si O O O O O Hf O O Hf Hf O O O Hf Hf O Hf O Hf O O Hf O O O O O O O O O O Hf Hf O Hf O Hf Hf Hf O O Hf O O O O O O O O Hf O O O O O O Hf O O Hf O Hf Hf O Hf O Hf Hf Hf O O O Ca O Al O Al O Ca O O Al Ca Ca O Al O O O O", "tags": "011000001100101101111111010100100110011011101011111001101100001100000110122221121212221222111222221221211121111121112211121121211222111122212122111111111111111111", "positions_angstrom": [[5.218, 5.362, 7.802], [1.766, 5.301, 8.853], [8.048, 3.906, 9.102], [4.324, 3.213, 5.914], [1.137, 1.319, 5.729], [6.629, 0.207, 5.932], [0.399, 10.289, 7.884], [4.559, 6.758, 7.244], [3.116, 5.082, 13.261], [5.251, 8.757, 13.073], [2.836, 3.386, 5.272], [2.194, 7.564, 6.459], [0.981, 8.026, 9.58], [7.838, 1.337, 8.049], [1.533, 3.655, 8.98], [9.951, 5.9, 9.872], [4.456, 1.588, 6.042], [9.104, 9.039, 9.735], [4.5, 6.848, 11.584], [8.192, 1.069, 12.143], [4.176, 4.321, 11.202], [4.268, 9.971, 9.25], [3.495, 0.629, 10.014], [5.627, 4.132, 10.437], [0.028, 6.51, 5.311], [7.759, 10.049, 11.787], [10.154, 7.907, 7.464], [1.031, 6.408, 9.857], [5.563, 3.87, 5.038], [4.366, 4.037, 7.336], [2.546, 1.541, 10.998], [4.326, 9.26, 6.091], [7.028, 4.199, 5.739], [9.447, 4.676, 8.88], [9.525, 8.105, 12.229], [3.38, 8.829, 8.456], [7.637, 2.713, 5.948], [5.112, 9.154, 10.373], [3.845, 10.398, 14.592], [1.472, 2.885, 6.008], [4.25, 7.944, 15.316], [8.206, 4.106, 13.702], [5.493, 8.129, 11.546], [0.607, 7.782, 6.141], [3.398, 5.682, 11.766], [0.201, 0.11, 6.262], [8.397, 8.678, 11.193], [5.523, 5.353, 9.37], [1.008, 0.817, 14.91], [9.296, 0.911, 13.324], [7.058, 7.72, 11.264], [1.792, 2.91, 7.6], [9.182, 0.542, 5.951], [6.886, 3.536, 13.023], [7.61, 2.339, 9.364], [9.522, 5.233, 7.361], [6.017, 2.683, 9.756], [2.305, 2.935, 10.158], [10.381, 8.952, 8.697], [7.81, 1.194, 6.447], [5.103, 0.162, 6.484], [3.623, 8.076, 7.03], [10.451, 3.462, 9.206], [8.42, 1.75, 10.656], [5.194, 0.178, 8.091], [0.514, 9.245, 5.427], [6.644, 5.122, 7.034], [0.252, 3.848, 5.535], [9.777, 5.136, 5.773], [3.859, 8.88, 14.015], [1.961, 6.175, 11.187], [8.309, 4.967, 5.052], [9.961, 9.075, 14.739], [5.441, 8.593, 21.138], [5.442, 5.874, 20.953], [1.945, 7.128, 22.535], [1.944, 5.875, 20.953], [2.49, 8.32, 13.445], [8.973, 6.614, 18.952], [5.439, 1.873, 22.527], [0.268, 4.704, 19.252], [3.69, 0.58, 22.891], [3.768, 10.098, 19.255], [7.19, 9.711, 21.424], [0.192, 4.466, 21.441], [1.939, 3.348, 21.145], [3.897, 8.432, 17.338], [7.188, 3.02, 22.961], [8.938, 1.873, 22.529], [8.941, 3.351, 21.148], [6.686, 4.358, 11.637], [5.198, 3.323, 16.061], [7.105, 4.536, 19.256], [7.19, 8.275, 22.957], [1.935, 0.624, 20.94], [8.945, 5.879, 20.96], [8.938, 0.626, 20.94], [1.943, 8.595, 21.137], [3.806, 7.291, 18.979], [0.189, 3.02, 22.962], [5.44, 0.622, 20.939], [3.385, 2.906, 15.022], [3.691, 4.463, 21.434], [1.98, 0.442, 18.832], [0.327, 7.305, 18.894], [5.386, 5.851, 18.818], [3.693, 8.276, 22.956], [2.041, 6.154, 18.747], [8.151, 3.51, 17.881], [0.719, 3.533, 17.67], [7.174, 9.924, 19.325], [3.648, 4.789, 19.381], [5.442, 7.127, 22.536], [4.938, 4.866, 17.079], [7.065, 7.172, 19.446], [7.197, 1.787, 18.441], [7.188, 0.578, 22.896], [3.694, 5.831, 22.908], [0.211, 10.096, 19.11], [7.997, 6.877, 14.588], [4.636, 1.74, 17.196], [3.692, 9.711, 21.42], [5.773, 7.333, 17.34], [2.434, 10.005, 17.085], [7.192, 5.832, 22.914], [2.184, 7.446, 17.019], [8.942, 8.598, 21.146], [8.579, 8.377, 17.74], [8.883, 0.466, 18.547], [5.442, 3.347, 21.142], [0.199, 5.832, 22.917], [1.938, 1.873, 22.528], [1.9, 4.958, 17.094], [5.541, 0.69, 18.68], [2.73, 1.092, 15.698], [8.641, 5.542, 17.304], [0.193, 9.713, 21.422], [0.186, 0.578, 22.897], [8.944, 7.13, 22.542], [8.89, 5.108, 15.241], [7.191, 4.465, 21.439], [1.97, 1.98, 17.622], [3.689, 3.021, 22.957], [0.196, 8.276, 22.956], [2.227, 6.268, 15.056], [5.488, 3.678, 13.9], [6.88, 8.463, 18.256], [6.969, 1.933, 12.777], [9.808, 0.36, 14.94], [9.192, 0.382, 16.601], [0.223, 8.659, 16.98], [5.73, 9.718, 17.341], [9.705, 2.306, 18.591], [3.76, 3.384, 13.311], [0.869, 9.734, 12.732], [6.501, 8.236, 15.302], [3.321, 2.026, 12.352], [9.484, 7.586, 13.942], [1.242, 0.709, 11.298], [10.459, 6.227, 14.599], [7.189, 3.464, 16.164], [9.869, 3.594, 16.266]]}, "structure_after_r2SCAN": {"cell_angstrom": [10.5, 10.5, 28.0], "elements": "Si O O Si O O O O O O O O O O Si O O O O Si O Si O Si O O O Si O O Si O Si Si O O O O O Si O O Si Si Si Si Si O O O O O O Si Si O O O Si Si Si Si O O O O O O Si Si O O O O O Hf O O Hf Hf O O O Hf Hf O Hf O Hf O O Hf O O O O O O O O O O Hf Hf O Hf O Hf Hf Hf O O Hf O O O O O O O O Hf O O O O O O Hf O O Hf O Hf Hf O Hf O Hf Hf Hf O O O Ca O Al O Al O Ca O O Al Ca Ca O Al O O O O", "tags": "011000001100101101111111010100100110011011101011111001101100001100000110122221121212221222111222221221211121111121112211121121211222111122212122111111111111111111", "positions_angstrom": [[5.218, 5.362, 7.802], [1.745, 5.356, 8.779], [8.054, 3.917, 9.067], [4.324, 3.213, 5.914], [1.137, 1.319, 5.729], [6.629, 0.207, 5.932], [0.399, 10.289, 7.884], [4.559, 6.758, 7.244], [3.152, 5.187, 13.202], [5.319, 8.811, 12.968], [2.836, 3.386, 5.272], [2.194, 7.564, 6.459], [0.973, 8.059, 9.593], [7.838, 1.337, 8.049], [1.545, 3.709, 8.946], [9.951, 5.928, 9.862], [4.456, 1.588, 6.042], [9.075, 9.083, 9.667], [4.539, 6.894, 11.479], [8.203, 1.108, 12.068], [4.239, 4.338, 11.251], [4.249, 9.995, 9.229], [3.467, 0.646, 9.984], [5.655, 4.139, 10.405], [0.028, 6.51, 5.311], [7.747, 10.086, 11.742], [10.154, 7.907, 7.464], [1.028, 6.434, 9.821], [5.563, 3.87, 5.038], [4.366, 4.037, 7.336], [2.533, 1.623, 10.921], [4.326, 9.26, 6.091], [7.028, 4.199, 5.739], [9.454, 4.692, 8.88], [9.565, 8.187, 12.12], [3.38, 8.829, 8.456], [7.637, 2.713, 5.948], [5.146, 9.213, 10.322], [3.933, 10.513, 14.432], [1.472, 2.885, 6.008], [4.246, 8.058, 15.157], [8.27, 4.195, 13.585], [5.536, 8.168, 11.459], [0.607, 7.782, 6.141], [3.435, 5.753, 11.712], [0.201, 0.11, 6.262], [8.398, 8.729, 11.127], [5.502, 5.369, 9.366], [1.085, 0.962, 14.714], [9.358, 0.98, 13.182], [7.088, 7.742, 11.165], [1.792, 2.91, 7.6], [9.182, 0.542, 5.951], [6.952, 3.596, 12.938], [7.606, 2.359, 9.326], [9.522, 5.233, 7.361], [6.012, 2.693, 9.714], [2.396, 3.044, 10.098], [10.381, 8.952, 8.697], [7.81, 1.194, 6.447], [5.103, 0.162, 6.484], [3.623, 8.076, 7.03], [10.475, 3.498, 9.226], [8.431, 1.78, 10.597], [5.194, 0.178, 8.091], [0.514, 9.245, 5.427], [6.644, 5.122, 7.034], [0.252, 3.848, 5.535], [9.777, 5.136, 5.773], [3.898, 8.999, 13.856], [1.996, 6.19, 11.114], [8.309, 4.967, 5.052], [10.07, 9.2, 14.59], [5.481, 8.769, 20.911], [5.482, 6.05, 20.726], [1.984, 7.304, 22.308], [1.983, 6.05, 20.726], [2.552, 8.475, 13.214], [8.994, 6.81, 18.747], [5.479, 2.049, 22.3], [0.316, 4.849, 19.037], [3.729, 0.756, 22.664], [3.812, 10.258, 19.028], [7.23, 9.886, 21.197], [0.231, 4.641, 21.214], [1.978, 3.524, 20.918], [3.931, 8.602, 17.164], [7.227, 3.196, 22.734], [8.978, 2.049, 22.302], [8.98, 3.527, 20.921], [6.773, 4.386, 11.532], [5.204, 3.518, 15.891], [7.135, 4.709, 19.042], [7.23, 8.45, 22.73], [1.974, 0.8, 20.713], [8.984, 6.055, 20.732], [8.977, 0.802, 20.713], [1.982, 8.771, 20.91], [3.848, 7.452, 18.788], [0.228, 3.195, 22.736], [5.479, 0.798, 20.712], [3.417, 3.058, 14.858], [3.73, 4.639, 21.207], [2.021, 0.604, 18.609], [0.366, 7.456, 18.705], [5.43, 6.024, 18.594], [3.732, 8.452, 22.729], [2.078, 6.309, 18.538], [8.204, 3.664, 17.698], [0.765, 3.679, 17.473], [7.204, 10.095, 19.108], [3.693, 4.938, 19.156], [5.481, 7.302, 22.309], [4.918, 5.103, 16.832], [7.091, 7.364, 19.246], [7.254, 1.943, 18.229], [7.227, 0.754, 22.669], [3.734, 6.007, 22.681], [0.261, 10.251, 18.907], [8.032, 7.046, 14.441], [4.677, 1.911, 17.005], [3.731, 9.887, 21.193], [5.821, 7.513, 17.138], [2.465, 10.155, 16.88], [7.232, 6.007, 22.687], [2.221, 7.607, 16.854], [8.982, 8.773, 20.919], [8.626, 8.566, 17.557], [8.931, 0.622, 18.357], [5.481, 3.523, 20.915], [0.239, 6.008, 22.69], [1.977, 2.049, 22.301], [1.925, 5.109, 16.882], [5.586, 0.861, 18.466], [2.803, 1.236, 15.493], [8.644, 5.728, 17.12], [0.232, 9.889, 21.195], [0.226, 0.754, 22.67], [8.984, 7.306, 22.315], [8.904, 5.277, 15.091], [7.23, 4.641, 21.212], [2.012, 2.128, 17.401], [3.728, 3.196, 22.73], [0.235, 8.452, 22.728], [2.274, 6.383, 14.942], [5.536, 3.783, 13.76], [6.918, 8.644, 18.045], [7.006, 1.982, 12.735], [9.899, 0.481, 14.781], [9.278, 0.547, 16.418], [0.286, 8.818, 16.82], [5.776, 9.891, 17.121], [9.768, 2.449, 18.404], [3.813, 3.484, 13.135], [0.889, 9.836, 12.546], [6.516, 8.414, 15.122], [3.296, 2.064, 12.292], [9.544, 7.72, 13.831], [1.173, 0.863, 11.145], [10.5, 6.358, 14.482], [7.196, 3.656, 16.014], [9.876, 3.765, 16.12]]}, "run_times": ["melt and quench of 2 cells with the learned potential PET-MAD, 64 runs (162 atoms): 1,917 to 4,628 s each on 4 vCPUs (AMD EPYC, Intel Xeon).", "r²SCAN relaxation, 128 runs (162 atoms): 103 to 1,247 s each on 16 vCPUs (AMD EPYC, Intel Xeon).", "HSE06 single point, 4 runs (162 atoms): 404 to 486 s each on 16 vCPUs (AMD EPYC)."]}